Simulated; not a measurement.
{"formula": "Y6MgZn", "space_group": "I4/mmm", "property": "altermagnetism and spin splitting", "method": {"name": "r²SCAN", "program": "dft", "known_error": "Its classing of a given order agreed with a second analysis for all 137 antiferromagnets in our tests, so it is as sure as the calculated order and structure."}, "notes": ["The remaining notes are on the crystal's structure and ground state.", "r²SCAN can give a metal moments that are too large, or that the real one lacks, and can choose the wrong order."], "structure": {"cell": {"a": 5.216, "c": 17.226}, "sites": [["Y", "4e", 0, 0, 0.2489], ["Y", "8g", 0, 0.5, 0.1084], ["Mg", "2a", 0, 0, 0], ["Zn", "2b", 0, 0, 0.5]], "relaxed_in": "r²SCAN", "starting_structure": "a calculated one from the Alexandria database"}, "values": {"is_altermagnet": false, "largest_spin_moment_within_a_sphere_μB": 0.28}, "ground_state": {"method": "r²SCAN", "program": "dft", "energy_above_hull_meV_per_atom": 55, "magnetic_order": "antiferromagnetic"}, "notes_on_the_results": {"notes": ["In the calculated order, spins are parallel out to 3.69 Å, and opposed in all of the Y2–Y2 pairs at 3.73 Å and in all at 4.88 Å. An element's sites are numbered as they come in the structure. The real crystal's pattern can be another.", "It isn't an altermagnet, since an inversion takes one spin's atoms to the other's, which makes the two spins' bands the same at every k-point. None of the orders that were searched is one."]}}